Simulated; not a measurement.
{"material": "amorphous SiO₂/largely crystalline HfO₂ with an oxide layer of 75% Pb and 25% Ta", "family": "dipole layers between amorphous silica and largely crystalline hafnia", "design": {"dopant": "Pb", "codopant": "Ta", "share": 25}, "added_cations_1e14_per_cm2": {"Pb": 5.44, "Ta": 1.81}, "method": "Learned potentials made this structure. NEP89 quenched the two films, and PET-MAD relaxed them, and then, with every mass set to 25 u, melted the middle of the stack at 5000 K, held it at 3200 K for 4.5 ps, cooled it to 1400 K in 9 ps and then to 100 K, and relaxed it. r²SCAN at 500 eV (PAW, Γ point, dipole correction) then relaxed it for up to 12 steps, towards 0.12 eV/Å. Atoms tagged 0 stayed where the potentials put them, and those tagged 2 moved as one body. The undoped stacks' and crystalline oxides' values were calculated beforehand in the DFT code, with the same PAW files. A threshold shift is the vacuum step of a blank, which is the same stack with a layer of HfO₂, less this stack's.", "check_against_measurements": "This method missed its check: for six elements, differences between mean shifts were 0.32 V off, where 0.25 was allowed and predicting no change gives 0.44. That supports a large change's direction, and not its size. The other quantities are unchecked. No measured shift was compared for Pb.", "limits": "There is no silicon channel, gate metal or fixed charge, and the layer was put at the interface by hand. The potentials have no explicit long-range electrostatics. PET-MAD's energies favour large dipoles more than r²SCAN's do, so it probably exaggerates differences between layers. The slab's free faces can set its gap. The melt's height is fixed by an assumed volume for each oxide, which the added thickness mostly repeats.", "note": "This is one small glass. Its step scatters from glass to glass by 0.6 to 1.2 V, depending on the layer, so only the mean of many is a prediction. A state's shares are as the DFT code divides it among the atoms, and another division would give other shares.", "zero_of_the_shifts": "The blank only adds HfO₂ to HfO₂, which should shift nothing, yet its vacuum step lies 0.26 ± 0.05 V from that of the stack with no layer, for an unknown cause. So the zero of these shifts is unsure by about that much, and those from the blank were mostly more negative than the measured ones.", "threshold_shift_of_all_cells_V": {"mean": -0.718, "standard_error": 0.073, "cells": 128, "mean_from_the_stack_with_no_layer": -0.453}, "r2SCAN": {"vacuum_step_hafnia_less_silica_eV": -2.333, "slab_gap_eV": 3.397, "highest_filled_state_shares": {"O": 0.75, "Si": 0.03, "Hf": 0.0, "Pb": 0.22, "Ta": 0.0}, "lowest_empty_state_shares": {"O": 0.39, "Si": 0.0, "Hf": 0.09, "Pb": 0.37, "Ta": 0.15}, "threshold_shift_V": 0.689, "largest_force_left_eV_per_angstrom": 0.327, "dopants": {"Pb": {"effective_coordination_number": 3.16, "oxygen_bond_angstrom": 2.349, "share_of_its_oxygens_on_Si": 0.61, "share_of_its_oxygens_on_Hf": 0.44}, "Ta": {"effective_coordination_number": 5.09, "oxygen_bond_angstrom": 1.962, "share_of_its_oxygens_on_Si": 0.0, "share_of_its_oxygens_on_Hf": 0.9}}, "Si_O_Si_bridges": 42, "oxygens_on_one_Si": 12, "O_O_bonds": 0}, "structure_from_the_learned_potentials": {"cell_angstrom": [10.5, 10.5, 30.0], "elements": "O O O O O O Si Si Si O O O Si O Si Si Si Si O O O O O Si O O O Si O O Si O O O Si O O O Si O O Si O O O O O Si Si O Si O O O O O Si O O Si O Si O Si Si Si O O Si O O O O Hf Hf O Hf Hf O O Hf O O O Hf O O O O O O O Hf O Hf O O O O O Hf Hf O O O Hf Hf Hf O Hf O Hf O O O Hf O Hf O O O O O Hf O O O O O Hf O O Hf O Hf O O O Hf O O Hf Hf O O Pb O O O Pb Pb O O O O Pb Ta Pb Pb O O O Ta", "tags": "1100110000001101000110000111010110110110110000010000101110000101010101111222211212222121212221212122212221121111211212122121111222121111111122121111111111111111111", "positions_angstrom": [[0.97, 5.29, 12.021], [3.298, 5.184, 10.681], [2.245, 6.961, 6.201], [9.739, 0.756, 5.414], [1.038, 0.958, 11.35], [6.556, 10.26, 10.64], [4.377, 3.445, 6.982], [8.325, 4.834, 6.762], [2.793, 5.748, 7.129], [3.972, 4.904, 6.35], [1.731, 2.239, 9.052], [9.006, 8.667, 5.742], [2.265, 8.737, 14.147], [1.492, 9.119, 12.714], [6.05, 4.673, 8.99], [8.752, 9.256, 13.621], [5.438, 9.182, 6.818], [8.047, 7.608, 6.539], [8.058, 1.578, 7.185], [2.291, 3.057, 11.514], [3.821, 7.654, 10.911], [2.16, 9.079, 7.951], [0.265, 2.458, 6.991], [9.608, 6.411, 8.773], [4.755, 3.789, 8.542], [6.874, 4.051, 10.217], [3.23, 4.718, 13.325], [0.525, 9.934, 11.667], [3.973, 8.956, 6.143], [8.989, 4.846, 12.601], [6.451, 1.424, 7.062], [8.128, 10.134, 14.885], [0.064, 4.634, 18.944], [10.213, 9.863, 7.621], [10.018, 4.81, 11.362], [10.339, 3.35, 10.664], [1.187, 9.284, 5.544], [5.548, 6.123, 9.551], [2.967, 1.043, 15.571], [9.506, 5.06, 7.875], [9.55, 5.944, 10.306], [2.487, 4.63, 11.947], [5.422, 9.258, 8.461], [1.712, 4.614, 7.601], [3.032, 2.526, 6.868], [6.487, 8.022, 6.412], [5.645, 2.652, 6.35], [4.002, 6.413, 9.893], [9.346, 2.083, 6.325], [3.34, 6.514, 8.442], [2.411, 8.58, 6.415], [6.914, 4.845, 7.609], [5.618, 6.603, 12.641], [8.411, 7.38, 8.148], [0.464, 9.313, 10.166], [9.386, 7.936, 14.261], [1.154, 2.386, 10.563], [0.404, 7.352, 8.544], [8.251, 6.157, 5.825], [1.647, 2.975, 7.623], [6.047, 0.08, 6.259], [4.492, 7.679, 12.418], [5.942, 1.275, 8.595], [6.393, 9.946, 12.203], [10.173, 9.781, 6.0], [5.412, 0.037, 9.491], [8.738, 3.546, 5.841], [4.032, 0.4, 10.212], [0.667, 8.96, 8.565], [6.3, 0.779, 13.139], [3.377, 7.684, 13.625], [2.108, 2.374, 15.224], [1.974, 7.527, 19.351], [2.133, 4.495, 23.054], [9.13, 4.489, 23.06], [0.381, 0.354, 22.762], [0.386, 7.078, 24.155], [7.377, 8.126, 20.254], [2.157, 4.281, 20.991], [7.384, 5.604, 22.775], [6.445, 0.967, 15.178], [7.384, 0.355, 22.769], [5.635, 5.935, 24.586], [0.365, 3.075, 22.571], [3.882, 1.826, 24.155], [7.476, 8.873, 12.7], [2.131, 0.686, 24.572], [9.422, 1.918, 20.485], [5.63, 3.123, 24.539], [1.659, 2.169, 19.508], [2.141, 8.378, 24.518], [3.9, 8.328, 22.566], [0.377, 1.827, 24.154], [4.031, 6.801, 17.444], [3.891, 7.08, 24.154], [7.482, 9.497, 18.718], [9.137, 8.376, 24.532], [10.321, 7.02, 17.53], [2.137, 5.939, 24.578], [2.125, 3.125, 24.521], [5.636, 9.74, 23.05], [3.809, 3.243, 20.339], [9.133, 0.68, 24.58], [3.886, 0.355, 22.76], [5.641, 8.377, 24.53], [5.698, 0.325, 18.594], [2.014, 6.964, 17.218], [5.636, 4.49, 23.062], [7.496, 2.657, 15.235], [2.366, 0.351, 19.046], [9.034, 9.518, 20.864], [7.519, 3.106, 20.518], [5.628, 0.68, 24.578], [7.51, 4.252, 18.874], [9.34, 7.1, 20.085], [7.38, 1.826, 24.162], [6.118, 1.991, 17.422], [9.132, 9.74, 23.053], [2.2, 9.599, 20.888], [9.139, 5.933, 24.584], [3.89, 3.076, 22.573], [4.01, 9.506, 18.804], [3.888, 5.602, 22.77], [0.381, 8.45, 20.341], [7.038, 1.271, 19.823], [4.115, 4.334, 18.776], [4.154, 1.397, 19.591], [9.124, 3.124, 24.538], [7.378, 3.073, 22.577], [2.134, 9.744, 23.046], [5.689, 9.402, 20.83], [0.382, 5.601, 22.769], [3.954, 8.286, 20.362], [4.494, 1.481, 15.214], [0.357, 3.397, 20.503], [5.975, 10.07, 16.633], [9.077, 4.364, 21.032], [8.973, 4.737, 16.761], [8.952, 0.52, 19.19], [6.191, 4.769, 16.707], [0.38, 8.326, 22.569], [7.388, 7.08, 24.161], [5.427, 5.715, 18.331], [7.39, 8.325, 22.572], [1.789, 5.176, 16.499], [3.704, 4.194, 15.384], [5.655, 3.917, 20.943], [4.944, 9.264, 12.511], [1.685, 8.006, 15.489], [3.688, 1.025, 12.245], [0.601, 3.195, 16.946], [0.349, 10.036, 19.004], [8.82, 1.915, 17.737], [9.676, 10.085, 12.55], [2.605, 0.636, 17.109], [7.378, 8.367, 16.374], [9.196, 5.85, 18.394], [6.578, 4.552, 12.338], [10.172, 5.907, 14.392], [7.408, 6.819, 18.486], [5.438, 6.953, 20.083], [2.723, 10.232, 14.616], [7.443, 3.34, 17.0]]}, "structure_after_r2SCAN": {"cell_angstrom": [10.5, 10.5, 30.0], "elements": "O O O O O O Si Si Si O O O Si O Si Si Si Si O O O O O Si O O O Si O O Si O O O Si O O O Si O O Si O O O O O Si Si O Si O O O O O Si O O Si O Si O Si Si Si O O Si O O O O Hf Hf O Hf Hf O O Hf O O O Hf O O O O O O O Hf O Hf O O O O O Hf Hf O O O Hf Hf Hf O Hf O Hf O O O Hf O Hf O O O O O Hf O O O O O Hf O O Hf O Hf O O O Hf O O Hf Hf O O Pb O O O Pb Pb O O O O Pb Ta Pb Pb O O O Ta", "tags": "1100110000001101000110000111010110110110110000010000101110000101010101111222211212222121212221212122212221121111211212122121111222121111111122121111111111111111111", "positions_angstrom": [[1.034, 5.504, 11.513], [3.584, 5.267, 10.707], [2.245, 6.961, 6.201], [9.739, 0.756, 5.414], [1.33, 1.009, 11.337], [6.855, 10.202, 10.427], [4.377, 3.445, 6.982], [8.325, 4.834, 6.762], [2.793, 5.748, 7.129], [3.972, 4.904, 6.35], [1.731, 2.239, 9.052], [9.006, 8.667, 5.742], [2.727, 8.96, 13.908], [1.838, 9.053, 12.529], [6.05, 4.673, 8.99], [9.12, 9.279, 13.527], [5.438, 9.182, 6.818], [8.047, 7.608, 6.539], [8.058, 1.578, 7.185], [2.359, 3.235, 11.46], [4.113, 7.752, 10.853], [2.16, 9.079, 7.951], [0.265, 2.458, 6.991], [9.608, 6.411, 8.773], [4.755, 3.789, 8.542], [6.786, 3.992, 10.245], [2.835, 5.152, 13.269], [0.853, 9.988, 11.622], [3.973, 8.956, 6.143], [9.223, 4.857, 12.606], [6.451, 1.424, 7.062], [8.378, 10.126, 14.72], [0.563, 4.839, 18.373], [10.213, 9.863, 7.621], [10.069, 4.831, 11.242], [10.38, 3.319, 10.666], [1.187, 9.284, 5.544], [5.665, 6.187, 9.421], [3.459, 1.294, 15.087], [9.506, 5.06, 7.875], [9.361, 5.908, 10.268], [2.495, 4.839, 11.779], [5.422, 9.258, 8.461], [1.712, 4.614, 7.601], [3.032, 2.526, 6.868], [6.487, 8.022, 6.412], [5.645, 2.652, 6.35], [4.15, 6.505, 9.826], [9.346, 2.083, 6.325], [3.34, 6.514, 8.442], [2.411, 8.58, 6.415], [6.914, 4.845, 7.609], [5.889, 6.546, 12.572], [8.411, 7.38, 8.148], [0.556, 9.371, 10.15], [9.618, 7.933, 14.223], [1.25, 2.428, 10.581], [0.404, 7.352, 8.544], [8.251, 6.157, 5.825], [1.647, 2.975, 7.623], [6.047, 0.08, 6.259], [4.874, 7.734, 12.314], [5.942, 1.275, 8.595], [6.83, 9.96, 12.005], [10.173, 9.781, 6.0], [5.552, -0.003, 9.485], [8.738, 3.546, 5.841], [4.266, 0.363, 10.368], [0.667, 8.96, 8.565], [6.767, 0.86, 12.839], [3.819, 7.82, 13.562], [2.649, 2.64, 14.701], [2.574, 7.669, 18.95], [2.678, 4.743, 22.473], [9.675, 4.737, 22.479], [0.926, 0.602, 22.181], [0.931, 7.327, 23.574], [7.919, 8.367, 19.676], [2.692, 4.549, 20.419], [7.929, 5.852, 22.194], [6.911, 1.092, 14.901], [7.929, 0.603, 22.188], [6.18, 6.183, 24.005], [0.91, 3.324, 21.99], [4.427, 2.074, 23.574], [7.983, 8.925, 12.428], [2.676, 0.934, 23.991], [9.988, 2.155, 19.91], [6.174, 3.371, 23.959], [2.266, 2.413, 19.021], [2.686, 8.627, 23.937], [4.445, 8.576, 21.986], [0.922, 2.075, 23.573], [4.75, 7.018, 17.071], [4.436, 7.329, 23.574], [8.024, 9.752, 18.229], [9.682, 8.624, 23.951], [10.988, 7.238, 17.106], [2.682, 6.187, 23.997], [2.669, 3.373, 23.94], [6.181, 9.988, 22.47], [4.3, 3.436, 19.773], [9.678, 0.929, 23.999], [4.43, 0.603, 22.179], [6.186, 8.625, 23.949], [6.213, 0.462, 18.179], [2.7, 7.182, 16.871], [6.18, 4.738, 22.482], [8.029, 2.794, 14.717], [2.889, 0.564, 18.532], [9.61, 9.758, 20.321], [8.07, 3.34, 19.955], [6.172, 0.928, 23.997], [7.991, 4.505, 18.333], [9.833, 7.33, 19.543], [7.925, 2.075, 23.581], [6.752, 2.101, 16.904], [9.677, 9.988, 22.472], [2.721, 9.817, 20.341], [9.684, 6.181, 24.003], [4.435, 3.324, 21.993], [4.457, 9.684, 18.283], [4.433, 5.851, 22.189], [0.902, 8.684, 19.798], [7.607, 1.512, 19.312], [4.598, 4.462, 18.175], [4.691, 1.579, 19.092], [9.668, 3.372, 23.957], [7.923, 3.322, 21.996], [2.679, 9.993, 22.466], [6.205, 9.668, 20.22], [0.927, 5.849, 22.188], [4.484, 8.441, 19.808], [4.998, 1.696, 14.796], [0.9, 3.639, 19.927], [6.224, 10.174, 16.27], [9.617, 4.607, 20.461], [9.483, 4.995, 16.208], [9.481, 0.749, 18.627], [6.7, 4.921, 16.206], [0.925, 8.574, 21.988], [7.933, 7.329, 23.581], [6.067, 5.752, 17.963], [7.935, 8.573, 21.991], [2.457, 5.404, 16.158], [4.174, 4.533, 14.849], [6.18, 4.21, 20.325], [5.469, 9.24, 12.473], [2.225, 8.423, 15.359], [4.397, 1.687, 11.987], [1.2, 3.382, 16.415], [0.894, 10.251, 18.468], [9.41, 2.192, 17.206], [10.128, 10.193, 12.657], [3.042, 0.912, 16.607], [7.106, 8.2, 15.673], [9.755, 6.129, 17.835], [6.88, 4.521, 12.368], [10.678, 6.032, 14.162], [7.95, 7.088, 17.824], [6.068, 7.173, 19.603], [3.192, 10.524, 14.085], [8.014, 3.533, 16.426]]}, "run_times": ["melt and quench of 2 cells with the learned potential PET-MAD, 64 runs (163 atoms): 2,686 to 6,185 s each on 4 vCPUs (AMD EPYC).", "r²SCAN relaxation, 128 runs (163 atoms): 104 to 767 s each on 16 vCPUs (AMD EPYC, Intel Xeon).", "HSE06 single point, 4 runs (163 atoms): 394 to 766 s each on 16 vCPUs (AMD EPYC, Intel Xeon)."]}